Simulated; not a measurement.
{"formula": "Mn5SiB2", "space_group": "I4/mcm", "property": "dilute substitutional solute", "of": {"solute": "V"}, "method": {"name": "r²SCAN supercell, relaxed in a fixed cell and corrected for its strain", "program": "dft", "known_error": "In pure non-magnetic metals, plain r²SCAN missed 22 measured heats of solution by 0.13 eV on average and up to 0.5, 32 changes of volume by 0.6 Å³ and up to 3.8, with transition metals' the worst, and 18 bindings with a vacancy by 0.07 eV and up to 0.2, and all three heats at saturation were 0.3 to 0.7 eV too high; no compound was checked; no magnet was checked in this functional."}, "notes": ["One atom of V took the place of one of Mn or Si or B in a ferromagnetic supercell of 80 atoms that repeats every 10.2 Å, and the atoms were relaxed in the fixed cell. Each of four unlike sites was calculated.", "An element's sites are numbered in the order in which the structure lists them.", "The remaining notes are on the crystal's structure and ground state.", "r²SCAN can give a metal moments that are too large, or that the real one lacks, and can choose the wrong order."], "caution": "Some of these results are doubtful; see the notes after them.", "values": {"heat_of_solution_from_its_element_eV": null, "heat_of_solution_at_saturation_eV": null, "change_of_volume_Å3_per_solute_atom": null}, "structure": {"cell": {"a": 5.585, "c": 10.398}, "sites": [["Mn", "4c", 0, 0, 0], ["Mn", "16l", 0.1698, 0.6698, 0.1363], ["Si", "4a", 0, 0, 0.25], ["B", "8h", 0.3816, 0.8816, 0]], "relaxed_in": "r²SCAN", "starting_structure": "a calculated one from the Materials Project"}, "ground_state": {"method": "r²SCAN", "program": "dft", "energy_above_hull_meV_per_atom": 28, "magnetic_order": "ferromagnetic"}, "notes_on_the_results": {"notes": ["With the V on Mn1, a check fails. It changes the moments of atoms over 5.2 Å away by up to 0.3 μB, so the supercell has left the crystal's magnetic state. So the numbers below are only as calculated, and none counts as a value.", "Its heat of solution on Mn2 is −0.73 eV, counted from bcc V (space group Im-3m), so dissolving it gives off heat. By these energies the host lies above a mixture of other phases, and so can't grow in equilibrium. The conditions that those would set stand in for its growth, and of them the one that favours the solute most is taken, with a chemical potential, counted from the element at 0 K, of −0.09 eV for Mn, in equilibrium with solid Mn₃Si from our own calculations and solid Mn₅Si₃ from the Materials Project. The heat would be −0.72 eV on Mn1, 1.39 eV on Si and 2.22 eV on B, in the growth that favours each. So those differences needn't be site preferences. The V prefers the site of Mn2 to that of Si by 2.40 eV where the host is grown poorest in Mn, and the site of Mn2 to that of Si by 2.02 eV where it is poorest in Si or B. At saturation the heat on Mn2 is 0.26 eV, with chemical potentials, counted from the elements at 0 K, of −0.90 eV for V and 0.00 eV for Mn, in equilibrium with solid MnB from the Materials Project and solid VB from the Materials Project. The higher the heat at saturation, the less dissolves. The host lies 28 meV per atom above its competing phases of other formulas, and is taken as level with them for the chemical potentials, which is a convention: setting them by the host and some of those phases could move a heat by many times that much.", "With the V on Mn2, relaxing moves the nearest atoms: 3 B by 0.04 Å outwards; 2 Si by 0.04 Å outwards; 2 Mn by 0.02 Å inwards. The V stays on the site, and as nearest neighbours has 3 B at 2.21 Å, 2 Si at 2.43 Å and 2 Mn at 2.50 Å. By the cell's stress and the host's bulk modulus, each atom of V would swell the crystal by 1.6 Å³, or 16% of a mean atom's volume. The V has a moment of 0.37 μB, against the host's. It changes the crystal's net moment by −2.30 μB.", "On Si the V would change the volume by +6.1 Å³, has a moment of 1.56 μB against the host's, and has 10 Mn at 2.40 to 2.67 Å. On B it would change the volume by +12.6 Å³, ends 0.63 Å off the site, has a moment of 0.96 μB against the host's, and has 6 Mn at 2.20 to 2.61 Å and 1 B at 2.25 Å.", "No site between the atoms was calculated. Each cell was relaxed again after the V had been pushed 0.3 Å off its place, so that no symmetry could hold it. That lowered the cell's energy by 0.22 eV for the lone V on B, and the results above are for that form. A lower form may still have been missed. Zero-point motion and the entropy of vibrations are left out."]}, "run_times": {"this_property": ["Choice of a supercell: 2 s on 16 vCPUs (AMD EPYC).", "r²SCAN single point (16 atoms, 960 k-points, spin-polarised): 2.5 min on 16 vCPUs (AMD EPYC).", "r²SCAN single point, 17 runs (spin-polarised): from 51 s (80 atoms, 3×3×3 k-mesh) to 18 min (80 atoms, 192 k-points) on 16 vCPUs (AMD EPYC), summing to 85 min.", "r²SCAN relaxation in a fixed cell, 13 runs (80 atoms, 3×3×3 k-mesh, spin-polarised): from 60 s (4 steps) to 6.4 min (5 steps) on 16 vCPUs (AMD EPYC), summing to 53 min.", "Together these used 38 vCPU-hours.", "Its runs, timed or not, include those on the perfect crystal, but not any shared ones behind its elements' energies and its competing phases."]}}